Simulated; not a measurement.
{"formula": "ZnBe2Se3", "space_group": "Cc", "property": "vacancy", "of": {"defect": "Be vacancy", "site": ["Be", "4a", -0.0002, 0.4167, 0.0014], "charge": 0}, "method": {"name": "r²SCAN supercell, relaxed in a fixed cell", "program": "dft", "known_error": "In 25 pure metals the vacancy's energy was 0.3 eV from the measured one on average and up to 1.1 eV off, and five vacancies other than O's in compounds with a gap were 0.2 to 1.1 eV too low; no alloy or metallic compound was checked, and of magnetic compounds only two oxides, whose O vacancies were 0.3 and 0.9 eV too high."}, "notes": ["It is in a supercell of 60 atoms that repeats every 10.6 Å.", "In the compound the chemical potential of Be is at most its element's, and wherever it is lower, the vacancy costs less by as much.", "Only the neutral defect was calculated, though in a crystal with a gap a charged one may cost less.", "An element's sites are numbered in the order in which the structure lists them.", "The remaining notes are on the crystal's structure and ground state.", "The gap in r²SCAN is typically 20 to 30% too narrow, by our tests."], "caution": "Some of these results are doubtful; see the notes after them.", "values": {"formation_energy_with_its_atom_put_in_its_element_eV": 3.87, "the_same_with_no_atom_moved_eV": 3.98, "element_as": "hcp Be (space group P6_3/mmc)", "change_of_net_moment_muB": null}, "structure": {"cell": {"a": 6.517, "b": 11.322, "c": 6.505, "beta": 109.1}, "sites": [["Zn", "4a", 0, 0.0863, 0], ["Be", "4a", -0.0002, 0.4167, 0.0014], ["Be", "4a", 0.002, 0.2543, 0.502], ["Se", "4a", 0.1047, 0.4183, 0.3682], ["Se", "4a", 0.1349, 0.2621, 0.8701], ["Se", "4a", 0.1394, 0.0951, 0.3934]], "relaxed_in": "r²SCAN", "starting_structure": "a calculated one from the Alexandria database"}, "ground_state": {"method": "r²SCAN", "program": "dft", "energy_above_hull_meV_per_atom": 14, "magnetic_order": "none"}, "notes_on_the_results": {"notes": ["Of the sites that DFT relaxed, the cheapest is Be1.", "Relaxing moves the nearest atoms: 4 Se by 0.02 Å outwards on average.", "It has a moment of 1.55 μB. This cell's electrons don't divide between the spins in whole numbers, as a lone defect's would, so its moment is unsure. The crystal's gap in r²SCAN is 3.12 eV, and the vacancy leaves 2.0 empty states about 0.2 eV above the valence band.", "A learned potential (PET-OMat) gave DFT its first guesses, and found no other low minimum by pushing the atoms around this vacancy. Eight further starting structures for DFT had a new bond between two of the vacancy's anions. Those gave no clearly lower form. Also relaxed: Be2 from its first guess, 0.06 eV higher (its largest move is Zn's 0.07 Å); Be2 from a starting structure with bonded anions, 0.33 eV higher (its largest move is Se's 0.92 Å and its shortest new contact is Se–Se at 2.48 Å); Be1 from a starting structure with bonded anions, 0.36 eV higher (its largest move is Se's 0.80 Å and its shortest new contact is Se–Se at 2.48 Å); Be2 from a starting structure with bonded anions, 0.40 eV higher; Be1 from a starting structure with bonded anions, 0.42 eV higher; Be2 from a starting structure with bonded anions, 0.44 eV higher; Be1 from a starting structure with bonded anions, 0.48 eV higher; Be2 from a starting structure with bonded anions, 0.54 eV higher; Be1 from a starting structure with bonded anions, 0.60 eV higher. A hybrid might put the form with bonded anions lowest, since a functional without exact exchange favours holes that are spread out. HSE with 34.5% exact exchange and spin–orbit coupling puts the Te–Te pair of CdTe's Cd vacancy 0.52 eV under the tetrahedral form (Kavanagh et al., arXiv:2103.00984)."]}, "run_times": {"this_property": ["The learned potential PET-OMat, relaxations of a supercell with a vacancy (59 atoms, 2 defect positions): 30 s on 16 vCPUs (Intel Xeon).", "r²SCAN relaxation in a fixed cell, 12 runs (6 k-points): from 21 s (60 atoms, 4 steps) to 50 s (59 atoms, 8 steps) on 16 vCPUs, summing to 7.2 min.", "r²SCAN single point, 24 runs (59 atoms): from 14 s (6 k-points) to 92 s (6 k-points, spin-polarised) on 16 vCPUs, summing to 15 min.", "r²SCAN single point, 2 runs (12 atoms): 8 s (30 k-points) and 16 s (90 k-points) on 4 vCPUs (Intel Xeon).", "Together these used 6.2 vCPU-hours.", "Its runs, timed or not, include those on the perfect crystal, but not any shared ones behind its element's energy."]}}